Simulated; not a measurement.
{"formula": "TlSrF5", "space_group": "C2/c", "property": "Bader charges", "method": {"name": "r²SCAN, with Bader's analysis of the density", "program": "our DFT code", "known_error": "In our tests on over 100 crystals, our DFT code's and VASP's mean charges of an element differed by 0.01 e in the median, and by about 0.3 e at most, in perchlorates, where our DFT code's match a calculation with all the electrons."}, "notes": ["A Bader charge is not an oxidation state: in a salt it's usually smaller, and in an alloy it also counts how the atoms share the space.", "Our own script averages the atoms' charges, and gives any maximum of the density on a bond between two like atoms of a non-metal or metalloid to those atoms.", "The values leave out spin–orbit coupling.", "The remaining notes are on the crystal's structure and ground state.", "The gap of a halide in r²SCAN is typically 25 to 35% too narrow, by our tests."], "caution": "The crystal's structure or ground state is in some doubt; see the notes after the results.", "structure": {"cell": {"a": 9.857, "b": 7.09, "c": 8.39, "beta": 115.16}, "sites": [["Tl", "4a", 0, 0, 0], ["Sr", "4e", 0, 0.4597, 0.25], ["F", "4e", 0, 0.1041, 0.25], ["F", "8f", 0.0075, 0.3059, 0.9707], ["F", "8f", 0.2343, 0.0166, 0.6206]], "relaxed_in": "r²SCAN", "starting_structure": "a calculated one from the Alexandria database"}, "values": {"mean_charges_e": {"Tl": 1.97, "Sr": 1.75, "F": -0.74}, "mean_basin_volumes_Å3": {"Tl": 15.5, "Sr": 17.5, "F": 17.8}}, "ground_state": {"method": "r²SCAN", "program": "our DFT code", "energy_above_hull_meV_per_atom": 79, "magnetic_order": "none"}, "notes_on_the_results": {"notes": ["The basins leave out 8% of the cell, where the density is under 0.001 electrons per bohr³.", "The remaining notes are on the crystal's structure and ground state.", "The crystal lies 79 meV per atom above another structure of this formula, one built by analogy with a form of BaYF₅, in space group C2/c too but with its atoms arranged differently."]}, "run_times": {"this_property": ["Our DFT code, r²SCAN single point with Bader charges (14 atoms, 144 k-points): 34 s on 4 vCPUs (Intel Xeon)."]}}